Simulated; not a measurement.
{"formula": "La3AgGa2", "space_group": "P4/mmm", "property": "electric field gradients and quadrupole couplings", "method": {"name": "r²SCAN", "program": "dft", "known_error": "In our tests on 74 crystals, 83 quadrupole couplings of various elements lay typically 10% from the measured ones, and within 25% four times in five, though small ones can be far off."}, "notes": ["The gradients are for atoms at rest. Vzz is the tensor's principal value of largest size. A coupling is the size of eQVzz/h, for the isotope's tabulated quadrupole moment Q (Stone, IAEA, INDC(NDS)-0833, 2021). A site's number counts its element's sites in the structure's order."], "caution": "Some of these results are doubtful; see the notes after them.", "structure": {"cell": {"a": 3.703, "c": 11.86}, "sites": [["La", "1a", 0, 0, 0], ["La", "2g", 0, 0, 0.3262], ["Ag", "1d", 0.5, 0.5, 0.5], ["Ga", "2h", 0.5, 0.5, 0.1705]], "relaxed_in": "r²SCAN", "starting_structure": "a calculated one from the Alexandria database"}, "values": {"sites": {"La1": {"Vzz_1e21_V_per_m2": -6.57, "asymmetry": 0.0, "isotope": "139La", "quadrupole_coupling_size_MHz": 32.7, "highest_NQR_line_MHz": 7.01}, "La2": {"Vzz_1e21_V_per_m2": -4.24, "asymmetry": 0.0, "isotope": "139La", "quadrupole_coupling_size_MHz": 21.1, "highest_NQR_line_MHz": 4.53}, "Ag": {"Vzz_1e21_V_per_m2": null}, "Ga": {"Vzz_1e21_V_per_m2": -4.58, "asymmetry": 0.0, "Vzz_axis": "along c", "isotope": "69Ga", "quadrupole_coupling_size_MHz": 18.9, "highest_NQR_line_MHz": 9.47}}}, "ground_state": {"method": "r²SCAN", "program": "dft", "energy_above_hull_meV_per_atom": 45, "magnetic_order": "none"}, "notes_on_the_results": {"notes": ["In 10²¹ V/m², Vzz comes out as +0.04 (asymmetry 0.00) at Ag. That isn't given as a value, since it changes much with the k-points.", "By Löwdin's projections, Ga's p orbital along the axis of Vzz holds 0.82 electrons, and the two across it 0.68 each on average. These counts move charge from anions to cations, so they compare only between sites with like neighbours, and to about 0.03 electron. In our tests an imbalance of under 0.2 electron followed the gradient poorly.", "At La1 and La2, a coarser mesh of k-points may change the gradient by up to a quarter, or by 0.04 × 10²¹ V/m² where it is small."]}, "run_times": {"this_property": ["r²SCAN single point with electric field gradients (6 atoms, 2,420 k-points): 12 s on 16 vCPUs (AMD EPYC).", "r²SCAN single point with electric field gradients (6 atoms, 1,152 k-points): 22 s on 4 vCPUs (AMD EPYC).", "r²SCAN single point (6 atoms, 588 k-points): 19 s on 4 vCPUs (AMD EPYC).", "Together these used 5.9 vCPU-minutes."]}}